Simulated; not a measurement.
{"formula": "AuIn5Te8", "space_group": "C2", "property": "Mössbauer parameters", "of": {"nucleus": "197Au"}, "method": {"name": "r²SCAN+rVV10", "program": "dft", "known_error": "Those of linear gold(I) were 11 to 38% too small, and those of square-planar gold(III) up to 1.9 mm/s off, most of all where the measured one is near zero."}, "notes": ["Spin–orbit coupling is left out, which can move the gradients at and beside Au, In and Te. In our tests it moved some heavy elements' by next to nothing, and Bi's in Bi₂Se₃ by over half.", "The remaining notes are on the crystal's structure and ground state.", "The ground state's two gaps alone don't show whether spin–orbit coupling has inverted the bands.", "Without spin–orbit coupling, a narrow gap in r²SCAN+rVV10 of a compound of Sb, Te, Hg or Tl can be too wide as well as too narrow.", "With spin–orbit coupling a gap in r²SCAN+rVV10 is usually too narrow, unless the bands are inverted, so it needn't be nearer the real one than the gap without."], "structure": {"cell": {"a": 8.832, "b": 12.441, "c": 8.834, "beta": 90.15}, "sites": [["Au", "2a", 0, 0, 0], ["In", "2a", 0, 0.485, 0], ["In", "2b", 0, 0.0086, 0.5], ["In", "2b", 0, 0.4952, 0.5], ["In", "4c", 0.2367, 0.2466, 0.2431], ["Te", "4c", 0.0194, 0.6331, 0.2474], ["Te", "4c", 0.034, 0.1334, 0.7575], ["Te", "4c", 0.2396, 0.8619, 0.0261], ["Te", "4c", 0.2453, 0.8603, 0.4751]], "relaxed_in": "r²SCAN+rVV10", "starting_structure": "a guess, made by putting other elements into another crystal's structure, and relaxing or resizing it with learned potentials"}, "values": {"sites": {"Au": {"isomer_shift_mm_per_s": null, "quadrupole_splitting_mm_per_s": 0.26, "Vzz_1e21_V_per_m2": 2.47, "asymmetry": 0.07, "Vzz_axis": "at 80° to its shortest bond (to Te)"}}}, "ground_state": {"method": "r²SCAN+rVV10", "program": "dft", "energy_above_hull_meV_per_atom": 0, "magnetic_order": "none"}, "notes_on_the_results": {"notes": ["The parameters are for atoms at rest. Velocities are for the γ ray of 77.3 keV. The splitting has the sign of eQVzz, for the ground level's tabulated quadrupole moment Q of +547 mb (Stone, IAEA, INDC(NDS)-0833, 2021).", "At Au the isomer shift comes out as −0.78 mm/s.", "By Löwdin's projections in the DFT code, Au's d orbitals hold 9.79 electrons, and dxy + dx²−y² − (dxz + dyz)/2 − dz² is −0.01, with z along the axis of Vzz. These counts move charge from anions to cations, so they compare only between sites with like neighbours, and to about 0.03 electron. A positive imbalance makes Vzz more positive, but uneven p orbitals, which aren't counted, often outweigh it.", "The isomer shift is against a source in Pt, from the density at the nucleus by a straight line that is fitted to the measured shifts of 12 sites. It misses those by nearly a fifth of their range, so the shift isn't given as a value."]}, "run_times": {"this_property": ["r²SCAN+rVV10 single point with electric field gradients (14 atoms, 72 k-points): 41 s on 4 vCPUs (Intel Xeon).", "r²SCAN+rVV10 single point (14 atoms, 72 k-points): 42 s on 16 vCPUs (AMD EPYC).", "Together these used 14 vCPU-minutes."]}}